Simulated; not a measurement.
{"material": "amorphous Zr₀.₉Ti₀.₁O₂ on Si", "family": "amorphous insulators on silicon, germanium and other cubic channels", "design": {"channel": "Si", "host": "Zr", "guest": "Ti", "share": 0.1, "nitrogen": 0}, "what": "one periodic stack of amorphous Zr₀.₉Ti₀.₁O₂ and Si(001), with two interfaces", "formula": "Ti4Zr33O90Si88", "method": "A stack is periodic, with two abrupt interfaces on Si(001), and has no native oxide, interlayer, hydrogen or fixed charge. The insulator has just enough extra anions to take the electrons of the faces' cut bonds. The insulator was melted and quenched between the faces by the learned potential PET-MAD, with every mass set to 25 u, under restraints that keep the channel whole, its back bonds free of anions, the anions apart and the film unpolarised. Then r²SCAN relaxed it for up to about eight steps at one k-point, with the channel's inner planes held, and lined up the two sides by the potentials at their atoms. The insulator's edges are medians over 6 cells of the glass alone, which PET-MAD quenched and r²SCAN relaxed. They are from PBE0 with 1/ε∞ of exact exchange, in one snapshot of PET-MAD's zero-point and 300 K vibrations. The channel's edges are HSE06's at r²SCAN's lattice, with the valence edge raised as spin–orbit coupling raises r²SCAN's. The code is our DFT code, but for the channel's lattice and spin–orbit shift and the glass's ε∞, which are VASP's.", "check_against_measurements": {"summary": "This method failed its check, against internal photoemission from one group on 12 channels and photoemission from seven groups on silicon. Between channels, a change in the insulator's conduction edge over the channel's valence edge was 0.68 eV off (root mean square), where 0.5 was allowed and predicting no change gives 0.70. A change of insulator was 0.69 eV off for electrons, against 0.64, and 0.87 for holes, against 0.92. Without silica, both were about twice as far off as predicting no change. Against internal photoemission, the conduction edges of insulators other than silica lay 0.5 eV too low on silicon, on average, and 0.5 eV too high on germanium. Barriers for holes were 0.7 eV too high on average, and Al₂O₃'s and HfO₂'s on silicon 0.9 to 2.3 eV too high. Nine of the alloy channels weren't compared, SiGe among them. The channel's gap, which the barrier for electrons subtracts, is unchecked, as are the density, the permittivity and the bonds.", "properties": {}}, "caveats": ["The potential feels no long-range field, and it sets where the ions near the interface end up, and so the interface's dipole. Melting eight pairs again in r²SCAN moved their mean barriers by up to 0.7 eV, and the standard errors leave that out.", "A stack has a gap if r²SCAN gives it over 0.3 eV at its one k-point. The others are averaged in, and the mean is unsound if they are the majority.", "By our own rule, a cell is partly crystallised if its cations' strongest Bragg peak is over half a perfect crystal's. Glassy ones have 0.15 to 0.4 of it, and some lie between.", "The hybrid's gaps of these glasses can miss those of real films by about 2 eV either way. Silica's is 9.9 eV against a measured 8.9 (Afanas'ev and Stesmans, 2000)."], "why_null": "On silicon, melts by this potential put the conduction edges of Al₂O₃, AlN and ZrO₂ 0.9 to 1.7 eV below those from internal photoemission, so such melts' barriers are left null where the cations are mostly Al or mostly Zr.", "against_photoemission": "This very pair wasn't compared. In the check's ZrO₂ on Si, the insulator's conduction edge over the channel's valence edge is 0.57 eV below the median of 3 series of measurements (whose values span 1.0 eV), and the barrier for holes is 0.30 eV above the median of 3 series of measurements (whose values span 0.6 eV). This design may miss by another amount.", "this_stack": {"electron_barrier_ev": null, "hole_barrier_ev": null, "r2scan_gap_at_one_k_point_ev": 0.768}, "mean_of_all_stacks": {"electron_barrier_ev": null, "hole_barrier_ev": null, "percent_with_a_gap": 100.0}, "partly_crystallised": false, "strongest_bragg_peak_of_the_cations": 0.231, "mean_atom_of_the_channel_faces": {"bonds_to_insulator_anions": 2.062, "bonds_to_insulator_cations": 0.0, "bonds_along_the_face": 0.0, "share_with_under_four_bonds": 0.0}, "largest_force_left_ev_angstrom": 0.101, "quench_ps": 14.1, "structure_from_learned_potential": {"lattice_angstrom": [[10.88, 0.0, 0.0], [0.0, 10.88, 0.0], [0.0, 0.0, 30.527]], "sites_fractional": [["Si", 0.9869, 0.9838, 0.4421], ["Si", 0.289, 0.2814, 0.4476], ["Si", 0.9543, 0.4916, 0.4581], ["Si", 0.2669, 0.7754, 0.4396], ["Si", 0.4894, 0.9642, 0.4469], ["Si", 0.7465, 0.2752, 0.4666], ["Si", 0.4933, 0.4937, 0.4387], ["Si", 0.7807, 0.7708, 0.4525], ["Si", 0.1182, 0.382, 0.4116], ["Si", 0.3858, 0.1251, 0.4043], ["Si", 0.1276, 0.8821, 0.3959], ["Si", 0.3708, 0.6256, 0.398], ["Si", 0.6343, 0.367, 0.402], ["Si", 0.8665, 0.1314, 0.4038], ["Si", 0.6355, 0.8683, 0.403], ["Si", 0.8717, 0.6247, 0.4042], ["Si", 0.0023, 0.2512, 0.3605], ["Si", 0.2561, 0.0093, 0.3559], ["Si", 0.999, 0.747, 0.357], ["Si", 0.2406, 0.4966, 0.3583], ["Si", 0.5046, 0.2491, 0.3572], ["Si", 0.7512, 0.0021, 0.3575], ["Si", 0.5044, 0.7496, 0.3566], ["Si", 0.7506, 0.5, 0.3576], ["Si", 0.125, 0.125, 0.3118], ["Si", 0.375, 0.375, 0.3118], ["Si", 0.125, 0.625, 0.3118], ["Si", 0.375, 0.875, 0.3118], ["Si", 0.625, 0.125, 0.3118], ["Si", 0.875, 0.375, 0.3118], ["Si", 0.625, 0.625, 0.3118], ["Si", 0.875, 0.875, 0.3118], ["Si", 0.0, 0.0, 0.2673], ["Si", 0.25, 0.25, 0.2673], ["Si", 0.0, 0.5, 0.2673], ["Si", 0.25, 0.75, 0.2673], ["Si", 0.5, 0.0, 0.2673], ["Si", 0.75, 0.25, 0.2673], ["Si", 0.5, 0.5, 0.2673], ["Si", 0.75, 0.75, 0.2673], ["Si", 0.125, 0.375, 0.2227], ["Si", 0.375, 0.125, 0.2227], ["Si", 0.125, 0.875, 0.2227], ["Si", 0.375, 0.625, 0.2227], ["Si", 0.625, 0.375, 0.2227], ["Si", 0.875, 0.125, 0.2227], ["Si", 0.625, 0.875, 0.2227], ["Si", 0.875, 0.625, 0.2227], ["Si", 0.0, 0.25, 0.1782], ["Si", 0.25, 0.0, 0.1782], ["Si", 0.0, 0.75, 0.1782], ["Si", 0.25, 0.5, 0.1782], ["Si", 0.5, 0.25, 0.1782], ["Si", 0.75, 0.0, 0.1782], ["Si", 0.5, 0.75, 0.1782], ["Si", 0.75, 0.5, 0.1782], ["Si", 0.125, 0.125, 0.1336], ["Si", 0.375, 0.375, 0.1336], ["Si", 0.125, 0.625, 0.1336], ["Si", 0.375, 0.875, 0.1336], ["Si", 0.625, 0.125, 0.1336], ["Si", 0.875, 0.375, 0.1336], ["Si", 0.625, 0.625, 0.1336], ["Si", 0.875, 0.875, 0.1336], ["Si", 0.0052, 0.0017, 0.09], ["Si", 0.2494, 0.2499, 0.0892], ["Si", 0.9987, 0.5049, 0.089], ["Si", 0.2461, 0.7517, 0.0866], ["Si", 0.5002, 0.0036, 0.0892], ["Si", 0.7462, 0.2519, 0.0868], ["Si", 0.4999, 0.4999, 0.0857], ["Si", 0.7458, 0.7504, 0.0893], ["Si", 0.1275, 0.3799, 0.0461], ["Si", 0.3783, 0.1303, 0.0443], ["Si", 0.128, 0.889, 0.0414], ["Si", 0.3691, 0.6246, 0.0408], ["Si", 0.6215, 0.3732, 0.0375], ["Si", 0.8853, 0.1284, 0.0465], ["Si", 0.6252, 0.8798, 0.0448], ["Si", 0.8698, 0.6281, 0.0443], ["Si", 0.9887, 0.274, 0.0015], ["Si", 0.2807, 0.9962, 0.9954], ["Si", 0.9723, 0.7827, 0.0043], ["Si", 0.2632, 0.4754, 0.996], ["Si", 0.4718, 0.2642, 0.9924], ["Si", 0.7752, 0.9905, 0.0042], ["Si", 0.4764, 0.7766, 0.0018], ["Si", 0.7751, 0.4791, 0.9966], ["O", 0.6756, 0.073, 0.7123], ["O", 0.3989, 0.3866, 0.4625], ["O", 0.0896, 0.3817, 0.6709], ["O", 0.1805, 0.7343, 0.4808], ["Zr", 0.924, 0.5666, 0.5685], ["O", 0.4376, 0.7296, 0.8483], ["O", 0.9684, 0.1189, 0.7977], ["O", 0.7209, 0.2606, 0.6584], ["Ti", 0.5512, 0.603, 0.8315], ["O", 0.5604, 0.9832, 0.4934], ["O", 0.1929, 0.764, 0.8875], ["O", 0.7506, 0.5068, 0.5509], ["O", 0.532, 0.7268, 0.9555], ["O", 0.6879, 0.0326, 0.5783], ["Zr", 0.576, 0.2511, 0.7021], ["Zr", 0.8231, 0.5797, 0.76], ["O", 0.8472, 0.9755, 0.6456], ["Zr", 0.6066, 0.6286, 0.5356], ["Zr", 0.0223, 0.8015, 0.775], ["Zr", 0.5398, 0.8088, 0.8984], ["Zr", 0.7166, 0.3645, 0.5958], ["O", 0.9059, 0.8614, 0.4633], ["Zr", 0.0787, 0.636, 0.9091], ["O", 0.6478, 0.8231, 0.6555], ["Zr", 0.069, 0.8258, 0.52], ["O", 0.0597, 0.2452, 0.955], ["O", 0.9995, 0.1855, 0.6399], ["O", 0.8692, 0.8822, 0.9854], ["O", 0.7472, 0.9587, 0.808], ["O", 0.8318, 0.7033, 0.6095], ["O", 0.218, 0.0382, 0.8576], ["O", 0.2482, 0.1154, 0.61], ["O", 0.7636, 0.2349, 0.7842], ["Zr", 0.4934, 0.5142, 0.7342], ["O", 0.8479, 0.461, 0.8186], ["Zr", 0.4602, 0.3048, 0.5298], ["O", 0.877, 0.032, 0.888], ["O", 0.0338, 0.265, 0.8573], ["O", 0.1442, 0.6311, 0.6776], ["Zr", 0.708, 0.1129, 0.9031], ["O", 0.6275, 0.4693, 0.86], ["O", 0.5111, 0.647, 0.6873], ["Ti", 0.9137, 0.8494, 0.6126], ["O", 0.5413, 0.3127, 0.5922], ["O", 0.2678, 0.0696, 0.9487], ["Zr", 0.2785, 0.8581, 0.8452], ["O", 0.1921, 0.5027, 0.9489], ["O", 0.5414, 0.3279, 0.7607], ["O", 0.002, 0.8898, 0.8345], ["O", 0.9522, 0.9358, 0.7349], ["O", 0.3398, 0.6391, 0.6119], ["O", 0.9746, 0.5733, 0.5031], ["Zr", 0.6358, 0.3028, 0.8278], ["Zr", 0.0209, 0.0392, 0.682], ["O", 0.476, 0.3976, 0.6767], ["Zr", 0.6592, 0.0051, 0.6487], ["O", 0.3169, 0.8544, 0.6521], ["O", 0.8371, 0.2519, 0.5752], ["O", 0.743, 0.5264, 0.9475], ["Ti", 0.3293, 0.0355, 0.6546], ["Zr", 0.8026, 0.5294, 0.8856], ["O", 0.4337, 0.4917, 0.8125], ["O", 0.9227, 0.1736, 0.7177], ["O", 0.055, 0.0155, 0.4906], ["O", 0.0402, 0.7142, 0.9645], ["Zr", 0.2365, 0.0865, 0.5438], ["O", 0.1737, 0.5081, 0.8595], ["O", 0.9271, 0.4194, 0.7352], ["O", 0.5459, 0.1683, 0.8593], ["Zr", 0.1838, 0.7342, 0.6304], ["O", 0.6248, 0.2942, 0.5002], ["Zr", 0.7145, 0.6246, 0.6654], ["O", 0.3775, 0.8825, 0.9855], ["Zr", 0.4283, 0.4694, 0.6142], ["Zr", 0.1202, 0.3543, 0.9068], ["O", 0.5336, 0.7955, 0.5617], ["Zr", 0.9032, 0.111, 0.5438], ["Zr", 0.3719, 0.1268, 0.897], ["O", 0.8527, 0.3839, 0.4706], ["O", 0.2815, 0.229, 0.4984], ["O", 0.467, 0.488, 0.5454], ["O", 0.7216, 0.0803, 0.9662], ["O", 0.126, 0.36, 0.7785], ["O", 0.2032, 0.8227, 0.7878], ["O", 0.9736, 0.4687, 0.9063], ["O", 0.3713, 0.8733, 0.458], ["O", 0.8513, 0.7341, 0.7985], ["O", 0.4884, 0.9649, 0.6175], ["Zr", 0.1242, 0.4961, 0.724], ["O", 0.6752, 0.9263, 0.8933], ["O", 0.2868, 0.2882, 0.8716], ["Zr", 0.0313, 0.0712, 0.8551], ["O", 0.3658, 0.3702, 0.9819], ["O", 0.0774, 0.1844, 0.5546], ["O", 0.0519, 0.7182, 0.577], ["O", 0.2984, 0.3559, 0.5908], ["O", 0.6742, 0.6975, 0.8671], ["O", 0.8106, 0.155, 0.4917], ["Zr", 0.129, 0.3003, 0.6089], ["Zr", 0.9472, 0.311, 0.7965], ["O", 0.7364, 0.7311, 0.5011], ["O", 0.0302, 0.619, 0.7612], ["O", 0.5579, 0.5811, 0.4745], ["O", 0.7611, 0.2712, 0.876], ["O", 0.4962, 0.1965, 0.9447], ["O", 0.3009, 0.4957, 0.7447], ["O", 0.5879, 0.59, 0.609], ["O", 0.0404, 0.4409, 0.5837], ["O", 0.6207, 0.6114, 0.7784], ["O", 0.9093, 0.688, 0.8851], ["Ti", 0.5475, 0.9782, 0.554], ["O", 0.828, 0.4722, 0.6357], ["Zr", 0.8098, 0.0587, 0.7606], ["Zr", 0.2664, 0.4145, 0.8182], ["Zr", 0.8195, 0.846, 0.8539], ["O", 0.2068, 0.9074, 0.5498], ["O", 0.9274, 0.9248, 0.559], ["O", 0.0579, 0.876, 0.6443], ["O", 0.4597, 0.1262, 0.6778], ["Zr", 0.9034, 0.3205, 0.6778], ["O", 0.8361, 0.6866, 0.7069], ["Zr", 0.4807, 0.7683, 0.629], ["O", 0.2023, 0.0526, 0.6926], ["O", 0.4276, 0.1099, 0.5478], ["O", 0.6912, 0.4905, 0.713], ["O", 0.4226, 0.9488, 0.884], ["O", 0.8773, 0.3699, 0.9903]]}, "structure_after_r2scan": {"lattice_angstrom": [[10.88, 0.0, 0.0], [0.0, 10.88, 0.0], [0.0, 0.0, 30.527]], "sites_fractional": [["Si", 0.9932, 0.9767, 0.4419], ["Si", 0.2847, 0.2769, 0.4463], ["Si", 0.9551, 0.4841, 0.4555], ["Si", 0.2677, 0.7735, 0.4385], ["Si", 0.4877, 0.9629, 0.4451], ["Si", 0.7543, 0.2618, 0.4609], ["Si", 0.4889, 0.4897, 0.4369], ["Si", 0.7817, 0.7668, 0.4514], ["Si", 0.1176, 0.3792, 0.4106], ["Si", 0.3848, 0.125, 0.4034], ["Si", 0.1281, 0.8775, 0.3945], ["Si", 0.3696, 0.6244, 0.3973], ["Si", 0.6341, 0.3676, 0.4023], ["Si", 0.8671, 0.1291, 0.4066], ["Si", 0.6359, 0.8672, 0.4026], ["Si", 0.8718, 0.621, 0.4035], ["Si", 0.9998, 0.2485, 0.3604], ["Si", 0.2558, 0.0077, 0.3554], ["Si", 0.9976, 0.7446, 0.3561], ["Si", 0.2401, 0.4955, 0.3576], ["Si", 0.505, 0.2504, 0.3567], ["Si", 0.7525, 0.0018, 0.3577], ["Si", 0.5042, 0.7487, 0.3562], ["Si", 0.7486, 0.499, 0.3568], ["Si", 0.125, 0.125, 0.3118], ["Si", 0.375, 0.375, 0.3118], ["Si", 0.125, 0.625, 0.3118], ["Si", 0.375, 0.875, 0.3118], ["Si", 0.625, 0.125, 0.3118], ["Si", 0.875, 0.375, 0.3118], ["Si", 0.625, 0.625, 0.3118], ["Si", 0.875, 0.875, 0.3118], ["Si", 0.0, 0.0, 0.2673], ["Si", 0.25, 0.25, 0.2673], ["Si", 0.0, 0.5, 0.2673], ["Si", 0.25, 0.75, 0.2673], ["Si", 0.5, 0.0, 0.2673], ["Si", 0.75, 0.25, 0.2673], ["Si", 0.5, 0.5, 0.2673], ["Si", 0.75, 0.75, 0.2673], ["Si", 0.125, 0.375, 0.2227], ["Si", 0.375, 0.125, 0.2227], ["Si", 0.125, 0.875, 0.2227], ["Si", 0.375, 0.625, 0.2227], ["Si", 0.625, 0.375, 0.2227], ["Si", 0.875, 0.125, 0.2227], ["Si", 0.625, 0.875, 0.2227], ["Si", 0.875, 0.625, 0.2227], ["Si", 0.0, 0.25, 0.1782], ["Si", 0.25, 0.0, 0.1782], ["Si", 0.0, 0.75, 0.1782], ["Si", 0.25, 0.5, 0.1782], ["Si", 0.5, 0.25, 0.1782], ["Si", 0.75, 0.0, 0.1782], ["Si", 0.5, 0.75, 0.1782], ["Si", 0.75, 0.5, 0.1782], ["Si", 0.125, 0.125, 0.1336], ["Si", 0.375, 0.375, 0.1336], ["Si", 0.125, 0.625, 0.1336], ["Si", 0.375, 0.875, 0.1336], ["Si", 0.625, 0.125, 0.1336], ["Si", 0.875, 0.375, 0.1336], ["Si", 0.625, 0.625, 0.1336], ["Si", 0.875, 0.875, 0.1336], ["Si", 0.0043, 0.0017, 0.0901], ["Si", 0.2491, 0.2495, 0.0896], ["Si", 0.9974, 0.505, 0.0889], ["Si", 0.2458, 0.7512, 0.0869], ["Si", 0.5007, 0.0026, 0.0893], ["Si", 0.7449, 0.2525, 0.0871], ["Si", 0.4984, 0.4991, 0.0855], ["Si", 0.746, 0.7494, 0.0891], ["Si", 0.1242, 0.3764, 0.0465], ["Si", 0.3764, 0.1281, 0.0448], ["Si", 0.1261, 0.8865, 0.0417], ["Si", 0.3655, 0.6216, 0.0404], ["Si", 0.6187, 0.3715, 0.037], ["Si", 0.8804, 0.1259, 0.047], ["Si", 0.6234, 0.8771, 0.0445], ["Si", 0.8674, 0.6257, 0.0433], ["Si", 0.9835, 0.2705, 0.0029], ["Si", 0.2786, 0.9924, 0.9971], ["Si", 0.9714, 0.7801, 0.0046], ["Si", 0.2582, 0.4701, 0.9964], ["Si", 0.4676, 0.261, 0.9931], ["Si", 0.7737, 0.9866, 0.0042], ["Si", 0.4743, 0.7734, 0.0023], ["Si", 0.7715, 0.4763, 0.9959], ["O", 0.6691, 0.062, 0.7112], ["O", 0.3962, 0.3804, 0.4609], ["O", 0.0831, 0.368, 0.6678], ["O", 0.185, 0.7255, 0.4798], ["Zr", 0.9194, 0.5548, 0.5649], ["O", 0.4306, 0.7262, 0.8473], ["O", 0.9654, 0.1157, 0.7955], ["O", 0.7125, 0.25, 0.6577], ["Ti", 0.5398, 0.5974, 0.8286], ["O", 0.5637, 0.9775, 0.4913], ["O", 0.1833, 0.7586, 0.8857], ["O", 0.746, 0.4958, 0.5491], ["O", 0.5291, 0.7235, 0.9556], ["O", 0.686, 0.0297, 0.5761], ["Zr", 0.5676, 0.2427, 0.7008], ["Zr", 0.8181, 0.5724, 0.7573], ["O", 0.8417, 0.9678, 0.6423], ["Zr", 0.6053, 0.6202, 0.5333], ["Zr", 0.018, 0.7931, 0.7734], ["Zr", 0.5348, 0.8013, 0.8979], ["Zr", 0.7038, 0.3616, 0.5961], ["O", 0.908, 0.8574, 0.4637], ["Zr", 0.0704, 0.6318, 0.9088], ["O", 0.6441, 0.8176, 0.6527], ["Zr", 0.0667, 0.8111, 0.5172], ["O", 0.0513, 0.2373, 0.9558], ["O", 0.9937, 0.1713, 0.6376], ["O", 0.869, 0.88, 0.9854], ["O", 0.7437, 0.9492, 0.8053], ["O", 0.8258, 0.6927, 0.6072], ["O", 0.2114, 0.0321, 0.8571], ["O", 0.2453, 0.1053, 0.6056], ["O", 0.7595, 0.2259, 0.7824], ["Zr", 0.4871, 0.5108, 0.7308], ["O", 0.8434, 0.4529, 0.8164], ["Zr", 0.4633, 0.2877, 0.5248], ["O", 0.871, 0.027, 0.8859], ["O", 0.0324, 0.2607, 0.855], ["O", 0.1277, 0.6231, 0.6703], ["Zr", 0.703, 0.1049, 0.9023], ["O", 0.616, 0.4609, 0.8552], ["O", 0.5109, 0.6444, 0.6844], ["Ti", 0.9079, 0.8385, 0.6103], ["O", 0.5339, 0.2967, 0.5891], ["O", 0.2638, 0.0647, 0.9498], ["Zr", 0.2729, 0.8523, 0.8445], ["O", 0.1829, 0.4952, 0.9494], ["O", 0.5338, 0.3221, 0.7593], ["O", 0.9946, 0.885, 0.8326], ["O", 0.9498, 0.9289, 0.7337], ["O", 0.3369, 0.6317, 0.6093], ["O", 0.9755, 0.5672, 0.5008], ["Zr", 0.6311, 0.2913, 0.8257], ["Zr", 0.0165, 0.0277, 0.6796], ["O", 0.4808, 0.3908, 0.673], ["Zr", 0.6529, 0.9999, 0.6469], ["O", 0.3128, 0.8475, 0.6483], ["O", 0.8317, 0.2532, 0.5794], ["O", 0.737, 0.5176, 0.9457], ["Ti", 0.3242, 0.0273, 0.6503], ["Zr", 0.7929, 0.5227, 0.8837], ["O", 0.413, 0.4965, 0.807], ["O", 0.9161, 0.1639, 0.7149], ["O", 0.0782, 0.9952, 0.4881], ["O", 0.0384, 0.7132, 0.9638], ["Zr", 0.2234, 0.0684, 0.5383], ["O", 0.1664, 0.5031, 0.861], ["O", 0.9214, 0.4096, 0.7324], ["O", 0.5406, 0.1595, 0.8584], ["Zr", 0.1794, 0.728, 0.6247], ["O", 0.6229, 0.2746, 0.4956], ["Zr", 0.7091, 0.6197, 0.6635], ["O", 0.3761, 0.8802, 0.9861], ["Zr", 0.4218, 0.4599, 0.6101], ["Zr", 0.1078, 0.3479, 0.9085], ["O", 0.5308, 0.7883, 0.5593], ["Zr", 0.8824, 0.1032, 0.5499], ["Zr", 0.3665, 0.1195, 0.8985], ["O", 0.8555, 0.3766, 0.4691], ["O", 0.2753, 0.2214, 0.4968], ["O", 0.4668, 0.4731, 0.5439], ["O", 0.7204, 0.0735, 0.965], ["O", 0.1254, 0.3634, 0.7774], ["O", 0.1975, 0.8155, 0.787], ["O", 0.964, 0.4625, 0.9053], ["O", 0.3689, 0.8741, 0.458], ["O", 0.8486, 0.7237, 0.7974], ["O", 0.4858, 0.9586, 0.6148], ["Zr", 0.1213, 0.4917, 0.718], ["O", 0.6702, 0.9185, 0.8913], ["O", 0.2794, 0.2822, 0.8738], ["Zr", 0.0255, 0.0661, 0.8533], ["O", 0.3616, 0.3665, 0.9816], ["O", 0.0668, 0.1659, 0.5533], ["O", 0.0447, 0.7055, 0.5747], ["O", 0.2874, 0.3513, 0.5916], ["O", 0.6654, 0.688, 0.8652], ["O", 0.8162, 0.1509, 0.4953], ["Zr", 0.1218, 0.286, 0.605], ["Zr", 0.9453, 0.3063, 0.7936], ["O", 0.7375, 0.7221, 0.5], ["O", 0.0256, 0.6129, 0.7567], ["O", 0.551, 0.5763, 0.4738], ["O", 0.7544, 0.2648, 0.8744], ["O", 0.4916, 0.192, 0.9451], ["O", 0.2996, 0.4973, 0.7302], ["O", 0.5845, 0.5821, 0.6066], ["O", 0.0301, 0.4258, 0.5807], ["O", 0.6111, 0.6104, 0.7765], ["O", 0.9007, 0.6814, 0.8843], ["Ti", 0.5436, 0.9706, 0.551], ["O", 0.8176, 0.4648, 0.6364], ["Zr", 0.8054, 0.0513, 0.7581], ["Zr", 0.2574, 0.4045, 0.8216], ["Zr", 0.814, 0.8388, 0.8519], ["O", 0.1999, 0.8896, 0.5526], ["O", 0.9242, 0.9133, 0.5573], ["O", 0.0513, 0.8662, 0.6423], ["O", 0.4545, 0.1163, 0.6752], ["Zr", 0.8984, 0.3097, 0.6746], ["O", 0.8282, 0.6841, 0.7056], ["Zr", 0.4769, 0.7612, 0.626], ["O", 0.1977, 0.0437, 0.689], ["O", 0.4191, 0.093, 0.5432], ["O", 0.6867, 0.4883, 0.7125], ["O", 0.4161, 0.9416, 0.8848], ["O", 0.876, 0.369, 0.9898]]}, "definitions": "The barrier for holes is the channel's valence edge less the insulator's, and that for electrons is the insulator's conduction edge less the channel's. By our own rule, the glass's valence edge passes over one filled level for every 20 anions, which in oxides usually puts it 0.2 to 0.7 eV under the highest, and with nitrogen can put it further. Its conduction edge passes over up to as many empty levels that are spread over fewer than ten atoms.", "run_times": ["r²SCAN and HSE06 on the channel's crystal in our DFT code (8 atoms): 26 s on 16 vCPUs (Intel Xeon).", "melt, quench and vibrations of the glass with PET-MAD, 6 runs (99 atoms): 1,673 to 2,534 s each on 4 vCPUs (AMD EPYC, Intel Xeon).", "r²SCAN relaxation of the glass in our DFT code, 6 runs (99 atoms): 88 to 442 s each on 16 vCPUs (AMD EPYC, Intel Xeon).", "levels of the glass in our DFT code, once with HSE06 and twice with dielectric-dependent PBE0, 6 runs (99 atoms): 208 to 513 s each on 16 vCPUs (AMD EPYC, Intel Xeon).", "melt and quench of the insulator on the channel with PET-MAD, 10 runs (215 atoms): 408 to 1,411 s each on 16 vCPUs (AMD EPYC, Intel Xeon).", "r²SCAN relaxation of the stack in our DFT code, 10 runs (215 atoms): 114 to 451 s each on 16 vCPUs (AMD EPYC, Intel Xeon)."]}